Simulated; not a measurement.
{"formula": "La3GaO", "space_group": "C2/m", "property": "relaxed structure and formation energy", "method": {"name": "r²SCAN+rVV10", "program": "dft"}, "notes": ["The hull is built from a list of measured and predicted phases of these elements, in the same method. Most of those were relaxed by a learned potential and then loosely by DFT, which in a few left the potential's cell as it was.", "The states at the Fermi level are averaged over about 0.1 eV.", "A label such as La1 counts that element's sites, in the structure's order.", "The formation energy is relative to double hcp La, α-Ga and O₂ molecules.", "r²SCAN+rVV10 can give a metal moments that are too large, or that the real one lacks, and can choose the wrong order."], "structure": {"cell": {"a": 14.08, "b": 4.38, "c": 9.52, "beta": 98.53}, "sites": [["La", "4i", 0.0386, 0, 0.3213], ["La", "4i", 0.2417, 0, 0.6624], ["La", "4i", 0.3544, 0, 0.0552], ["Ga", "4i", 0.4078, 0, 0.4345], ["O", "4i", 0.2052, 0, 0.9028]], "relaxed_in": "r²SCAN+rVV10", "before_relaxation": {"source": "a calculated one from the Alexandria database", "space_group": "C2/m", "cell": {"a": 13.829, "b": 4.41, "c": 9.66, "beta": 98.17}, "sites": [["La", "4i", 0.0395, 0, 0.3321], ["La", "4i", 0.2481, 0, 0.6669], ["La", "4i", 0.355, 0, 0.0598], ["Ga", "4i", 0.4025, 0, 0.4288], ["O", "4i", 0.2084, 0, 0.9038]]}}, "values": {"formation_energy_eV_per_atom": -1.484, "energy_above_hull_meV_per_atom": 69, "cohesive_energy_eV_per_atom": 5.2, "band_gap_eV": 0.0, "states_at_fermi_level_per_eV_per_atom": 0.42, "unenhanced_sommerfeld_coefficient_mJ_per_K2_per_mol_of_atoms": 0.99, "density_g_per_cm3": 5.75, "volume_Å3_per_atom": 29.03, "magnetic_order": "antiferromagnetic", "kind_of_order_is_decided_in_this_method": true, "net_moment_μB_per_formula_unit": 0.0, "dimensions_of_bonding": 3, "is_polar": false, "nearest_neighbours_Å": {"La–O": 2.37, "Ga–Ga": 2.71, "La–Ga": 3.08}, "neighbours": {"La1": "4 Ga (2 at 3.15 and 2 at 3.20 Å) and 7 La at 3.72 to 4.00 Å", "La2": "1 O at 2.42 Å, 3 Ga (2 at 3.08 and 1 at 3.42 Å) and 9 La at 3.77 to 4.00 Å", "La3": "3 O (1 at 2.37 and 2 at 2.40 Å), 1 Ga at 3.58 Å and 7 La at 3.69 to 4.00 Å", "Ga": "1 Ga at 2.71 Å and 7 La at 3.08 to 3.42 Å", "O": "4 La (1 at 2.37, 2 at 2.40 and 1 at 2.42 Å)"}, "lowest_mixture_of_other_formulas": [{"formula": "LaO", "space_group": "Fm-3m", "share_of_atoms": 0.4, "formation_energy_eV_per_atom": -3.13, "structure_is_from": "the Materials Project"}, {"formula": "La3Ga2", "space_group": "C2/c", "share_of_atoms": 0.333, "formation_energy_eV_per_atom": -0.59, "structure_is_by_analogy": true}, {"formula": "La3Ga", "space_group": "P2_1/c", "share_of_atoms": 0.267, "formation_energy_eV_per_atom": -0.387, "structure_is_from": "our own calculations"}], "energy_above_that_mixture_meV_per_atom": 69}, "notes_on_the_results": {"notes": ["DFT reaches this structure both by itself and after a learned potential has taken the relaxation's first steps. No distortion of lower symmetry was looked for, except any that an order of spins or orbitals brings, so the crystal may be unstable against one.", "Through its 1 O, La2 shares corners with 3 La (La–O–La 107°). Through its 3 O, La3 shares edges with 2 La, and corners with 5 La (La–O–La 107 to 132°). That count leaves out Ga.", "Another structure of this formula, one built by analogy with a form of La₃AlO, in space group Pm-3m, lies 68 meV per atom below the crystal. That structure has a formation energy of −1.551 eV per atom and 24.7 Å³ per atom, and is listed with 5 atoms in its primitive cell. On its own mesh of k-points, that structure's gap is zero in r²SCAN+rVV10."], "on_the_method": {"known_error": "On compounds with a large volume per atom in our tests, it missed measured formation enthalpies by 0.06 eV per atom and volumes by 1.7% on average. Its competing phases and elements may have used any of our builds. Put on one zero, their energies agreed within 0.13 meV per atom in nine of ten, but about one magnetic run in fifty ended in another state."}}, "run_times": {"relaxation_and_ground_state": ["The learned potential PET-MAD, first guess at the structure, which DFT may not use (10 atoms): 17 s on 4 vCPUs (AMD EPYC).", "r²SCAN+rVV10 single point, 4 runs (10 atoms): from 17 s (120 k-points, light settings) to 34 s (36 k-points, spin-polarised) on 4 vCPUs (AMD EPYC), summing to 1.7 min.", "r²SCAN+rVV10 single point, 19 runs: from 17 s (10 atoms, 128 k-points, spin-polarised, light settings) to 76 s (20 atoms, 192 k-points, spin-polarised) on 16 vCPUs (AMD EPYC), summing to 12 min.", "r²SCAN+rVV10 relaxation, 6 runs: from 24 s (10 atoms, 60 k-points, spin-polarised, 5 steps) to 89 s (10 atoms, 384 k-points, spin-polarised, 5 steps) on 16 vCPUs (AMD EPYC), summing to 4.5 min.", "r²SCAN+rVV10 single point with band energies (20 atoms, 192 k-points, bands at 131 k-points, spin-polarised): 2.0 min on 16 vCPUs (AMD EPYC).", "Together these used 5.0 vCPU-hours."]}}